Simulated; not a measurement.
{"formula": "CaLaAl", "space_group": "C2/m", "property": "orbital make-up of the electronic states", "method": {"name": "r²SCAN, with Löwdin's projections of the states", "program": "our DFT code", "known_error": "In our tests on 61 crystals, our DFT code and VASP agreed within 0.05 eV on a centre and 1 point on a share nine times in ten, but another choice of orbitals often changes a share by 10 to 60% of itself, and typically moves a centre by 0.1 eV, or by 0.3 for an early metal's d and 0.7 for a metal's p."}, "notes": ["Our DFT code projects the states on free atoms' orbitals, made orthogonal by Löwdin's method, and our own script averages over energy, so counts and shares are approximate."], "caution": "The crystal's structure or ground state is in some doubt; see the notes after the results.", "structure": {"cell": {"a": 11.355, "b": 5.308, "c": 6.89, "beta": 116.74}, "sites": [["Ca", "4i", 0.1912, 0, 0.1264], ["La", "4i", 0.4432, 0, 0.6863], ["Al", "4i", 0.1317, 0, 0.6128]], "relaxed_in": "r²SCAN", "starting_structure": "a calculated one from the Alexandria database"}, "values": {"filled_shells": null, "shares_at_the_fermi_level_percent": null}, "ground_state": {"method": "r²SCAN", "program": "our DFT code", "energy_above_hull_meV_per_atom": 69, "magnetic_order": "antiferromagnetic"}, "notes_on_the_results": {"notes": ["A run for this analysis departs from the ground state's: a moment differs by 0.17 μB. So one of the two isn't converged, or they are in different states. For that reason its figures, which follow, don't count as the crystal's values. Filled states per atom, of the shells that this analysis covers, with their centre, and in brackets their mean energies around the 10% and the 90% mark: La 5d, 2.6 electrons at −1.12 eV (−3.60 to −0.21); La 4f, 0.1 electrons at −0.83 eV (−2.69 to −0.16); Al 3p, 2.5 electrons at −1.42 eV (−3.38 to −0.45). Energies are from the Fermi level, and states are counted down to −12 eV, or −17 for La 5d and Al 3p. A shell may have gaps between its marks, and a little weight in a distant band can pull either one far out. The d shell of La is wide enough to take in part of its neighbours' states, so its count can be too high. The f shell of La is empty in the free atom, so what is counted in it is mixed in from other states, and depends much on the projection.", "A run for this analysis departs from the ground state's: a moment differs by 0.17 μB. So one of the two isn't converged, or they are in different states. For that reason its figures, which follow, don't count as the crystal's values. States at the Fermi level, per eV and per atom of each element: Ca 3d 0.278, La 5d 0.566, La 4f 0.046 and Al 3p 0.208. So the states there are 21% Ca 3d, 42% La 5d, 3% La 4f, 15% Al 3p and 18% in other orbitals. The d shells of Ca and La are wide enough to take in part of their neighbours' states, so their shares can be too high. The f shell of La is empty in the free atom, so its share depends much on the projection. All the states, of both spins, per eV and atom: 0.448 at the Fermi level. Below it they average 0.916 over 0.3 eV and 0.936 over 1.5 eV, and above it 0.863 and 0.947. Within 1.5 eV of the Fermi level, and averaged over about 0.1 eV, that density is highest (1.62) at the upper end of that range. It is lowest (0.45) at the Fermi level.", "The remaining notes are on the crystal's structure and ground state.", "The crystal lies 69 meV per atom above another structure of this formula, one from OQMD in space group P6_3/mmc.", "DFT often gives a metal weak moments that the real one lacks, so this one's may not be real."]}, "run_times": {"this_property": ["Our DFT code, r²SCAN single point with density of states, 8 runs (12 atoms, 880-point k-mesh for the density of states, spin-polarised): from 3.3 min (150 k-points) to 11 min (504 k-points) on 16 vCPUs (Intel Xeon), summing to 53 min.", "Of these, the runs added for the analysis of the shells (methods run: r²SCAN) used 7.0 vCPU-hours.", "Of these, the runs added for the analysis of the Fermi level (methods run: r²SCAN) used 7.1 vCPU-hours.", "A calculation may also rest on runs that weren't added for it."]}}